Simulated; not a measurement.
{"material": "amorphous Si₄₁Y₃₃Al₂₆ oxide", "family": "silicate glasses and oxynitrides", "design": {"base": "Si", "second": "Al", "second_percent": 26, "third": "Y", "third_percent": 33, "fourth": null, "fourth_percent": 0, "nitrogen": 0}, "nominal_atomic_percent": {"Al": 9.61, "O": 63.03, "Si": 15.16, "Y": 12.2}, "method": "One cell of this glass, which learned potentials quenched from the melt and DFT then relaxed. One cell's values scatter about the glass's. Springs kept the hot anions from pairing. So fast a quench leaves more disorder than a real glass has, and the composition may really crystallise or unmix. VASP then calculated the cells in r²SCAN+rVV10 at one k-point, without spin. A cell counts as relaxed if no force is over 0.15 eV/Å. A learned potential proposes how the ions follow a strain or a field, and directions in which it slides are pinned. That can leave one cell's modulus a fifth too high. The moduli are Voigt's averages, an upper bound. Neighbours are counted within 1.32 times the cation's usual distance to its three nearest anions, and their means are over the cations. The mean bond length averages each kind of bond's median. The formation energy is from the elements' crystals and molecules, whose runs had their own cutoff and k-meshes, with no correction. The electrons' responses are plain r²SCAN's. The spectrum is of independent electrons on a finer mesh, with the empty bands raised by HSE06's shift. Tauc's line is fitted where α is 30,000 to 200,000 per cm, and no gap is given where it ends well below the cells' lowest transitions. The index is at 633 nm, from ε∞ in a finite field, with that spectrum's dispersion.", "check_against_measurements": {"summary": "Against measurements on dense films and bulk glasses of oxides and oxynitrides, this method's mean error, and its root-mean-square error in a change, were: density 1% low and 5% (45 cases); Young's modulus 18% low and 21% (29 cases); index 1% high and 3% (34 cases); dielectric constant κ 3% low and 37% (76 cases); Tauc gap 13% low and 23% (31 cases, and 1 with no value). Over amorphous materials of all sorts, they were 1% high and 2% for 50 bond lengths, and 1% high and 13% for 53 coordination numbers. No formation energy or thermal conductivity was compared.", "properties": {"density": {"bar": "met", "least_change_taken_as_resolved": "12%"}, "Young's modulus": {"bar": "missed, with an error in a change of 21% (23% among films), against a bar of 11% and 64% for predicting no change", "least_change_taken_as_resolved": "26%"}, "refractive index": {"bar": "missed, with an error in a change of 4.1% among films, against a bar of 3.5% and 19% for predicting no change", "least_change_taken_as_resolved": "7%"}, "dielectric constant κ": {"bar": "missed, with an error in a change of 37% (45% among films), against a bar of 15% and 90% for predicting no change", "least_change_taken_as_resolved": "57%"}, "Tauc gap": {"bar": "missed, with an error in a change of 23%, against a bar of 9% and 39% for predicting no change", "least_change_taken_as_resolved": "26%"}, "mean bond length": {"bar": "missed, with an error in a change of 2.7% among films, against a bar of 2% and 22% for predicting no change", "least_change_taken_as_resolved": "4%"}, "mean coordination number": {"bar": "missed, with an error in a change of 13% (15% among films), against a bar of 10% and 69% for predicting no change", "least_change_taken_as_resolved": "17%"}}}, "atoms_in_the_cell": {"Al": 10, "O": 63, "Si": 15, "Y": 12}, "density_g_per_cm3": 3.723, "youngs_modulus_gpa": 109.101, "mean_coordination": 5.0, "mean_bond_length_angstrom": 1.982, "formation_energy_ev_per_atom": -3.343, "static_dielectric_constant": 10.234, "refractive_index": 1.736, "tauc_gap_ev": 6.102, "bulk_modulus_gpa": 74.616, "shear_modulus_gpa": 43.421, "electronic_dielectric_constant": 2.961, "hse06_gap_between_levels_at_gamma_ev": 5.847, "failures": [], "structure_from_the_learned_potential": {"cubic_cell_side_angstrom": 10.735, "positions_angstrom": {"Al": [[8.141, 5.848, 1.474], [1.107, 3.235, 6.463], [0.099, 4.273, 1.323], [9.567, 2.105, 10.729], [8.491, 3.58, 3.453], [2.212, 9.856, 0.361], [7.607, 1.213, 8.481], [7.542, 1.105, 5.231], [1.542, 3.532, 9.558], [2.164, 6.533, 0.088]], "O": [[7.163, 2.601, 2.893], [2.402, 3.423, 5.294], [3.966, 4.913, 7.624], [8.243, 8.354, 4.176], [1.683, 7.764, 5.322], [3.425, 10.213, 9.678], [7.678, 7.693, 8.202], [5.105, 2.827, 8.6], [3.646, 1.864, 3.668], [0.846, 0.893, 3.556], [9.053, 7.296, 1.833], [6.351, 4.54, 6.855], [2.971, 2.926, 10.329], [3.441, 7.385, 9.581], [8.2, 6.168, 10.438], [3.625, 9.297, 1.388], [5.974, 8.886, 2.92], [7.875, 2.807, 5.542], [10.469, 1.383, 1.253], [4.885, 4.586, 3.72], [3.441, 7.057, 3.429], [4.821, 2.723, 5.992], [1.405, 8.218, 0.176], [5.788, 0.819, 1.427], [0.685, 4.938, 6.673], [6.469, 5.935, 2.033], [3.466, 5.784, 1.051], [2.362, 8.886, 7.756], [8.824, 9.893, 2.105], [2.284, 0.667, 1.363], [9.238, 9.256, 10.102], [6.417, 0.435, 9.458], [0.667, 5.842, 0.861], [6.507, 8.178, 10.735], [6.056, 0.442, 4.63], [0.32, 1.693, 6.018], [3.878, 9.332, 4.804], [9.136, 0.373, 4.831], [2.032, 5.268, 9.459], [3.858, 6.999, 6.096], [5.9, 6.1, 9.206], [0.844, 5.752, 3.8], [10.58, 6.746, 8.243], [0.889, 10.621, 9.777], [4.991, 8.807, 7.997], [6.07, 6.776, 4.526], [5.593, 3.236, 0.638], [1.348, 3.233, 2.115], [1.456, 2.616, 8.065], [9.945, 2.82, 3.947], [9.259, 0.981, 9.334], [9.129, 4.402, 1.866], [6.505, 8.738, 5.833], [10.664, 3.475, 10.403], [7.922, 2.881, 8.17], [10.023, 7.009, 5.716], [10.238, 9.97, 7.699], [7.716, 5.004, 4.049], [3.148, 0.904, 6.195], [10.671, 8.369, 3.544], [7.458, 0.334, 6.924], [8.822, 5.001, 6.925], [7.909, 1.952, 0.491]], "Si": [[7.802, 3.751, 6.846], [1.105, 1.558, 2.064], [9.22, 8.567, 2.838], [0.444, 7.129, 4.465], [10.387, 1.402, 4.543], [3.605, 8.824, 8.808], [6.621, 2.278, 1.433], [6.61, 8.293, 4.262], [10.134, 5.9, 6.947], [3.485, 2.193, 5.206], [3.275, 7.833, 4.83], [10.125, 10.31, 9.295], [7.083, 7.105, 9.637], [4.964, 3.699, 7.262], [6.226, 5.403, 3.603]], "Y": [[7.399, 10.144, 0.516], [1.522, 0.3, 7.536], [8.655, 9.065, 6.487], [10.179, 7.293, 10.403], [4.398, 4.63, 10.039], [4.384, 10.681, 3.006], [2.801, 4.81, 3.194], [4.77, 7.547, 1.532], [2.255, 6.5, 7.565], [5.125, 10.428, 6.432], [4.529, 1.41, 10.262], [5.782, 6.819, 7.039]]}}, "structure_relaxed_by_dft": {"cubic_cell_side_angstrom": 10.725, "positions_angstrom": {"Al": [[8.136, 5.845, 1.464], [1.099, 3.223, 6.459], [0.096, 4.275, 1.34], [9.552, 2.114, 10.71], [8.489, 3.588, 3.476], [2.206, 9.858, 0.347], [7.587, 1.224, 8.497], [7.542, 1.103, 5.241], [1.529, 3.537, 9.552], [2.161, 6.529, 0.09]], "O": [[7.16, 2.617, 2.903], [2.393, 3.411, 5.291], [3.944, 4.892, 7.623], [8.247, 8.355, 4.168], [1.682, 7.757, 5.309], [3.404, 10.221, 9.626], [7.68, 7.679, 8.182], [5.091, 2.784, 8.576], [3.633, 1.849, 3.656], [0.837, 0.876, 3.539], [9.03, 7.305, 1.823], [6.332, 4.53, 6.852], [2.96, 2.931, 10.322], [3.443, 7.382, 9.592], [8.207, 6.15, 10.416], [3.658, 9.31, 1.343], [5.993, 8.89, 2.886], [7.878, 2.804, 5.552], [10.463, 1.383, 1.232], [4.878, 4.581, 3.719], [3.437, 7.06, 3.409], [4.821, 2.726, 5.964], [1.41, 8.213, 0.184], [5.786, 0.837, 1.442], [0.666, 4.923, 6.666], [6.47, 5.918, 2.026], [3.463, 5.771, 1.052], [2.359, 8.86, 7.735], [8.836, 9.909, 2.102], [2.291, 0.67, 1.354], [9.208, 9.247, 10.099], [6.405, 0.423, 9.475], [0.669, 5.838, 0.869], [6.508, 8.143, 10.72], [6.063, 0.429, 4.627], [0.341, 1.667, 6.013], [3.894, 9.313, 4.804], [9.129, 0.363, 4.838], [2.017, 5.274, 9.451], [3.852, 6.96, 6.076], [5.894, 6.081, 9.18], [0.839, 5.737, 3.788], [10.566, 6.757, 8.229], [0.882, 10.599, 9.784], [4.988, 8.785, 7.979], [6.054, 6.787, 4.497], [5.582, 3.248, 0.641], [1.344, 3.228, 2.119], [1.44, 2.611, 8.066], [9.939, 2.818, 3.961], [9.249, 0.989, 9.321], [9.123, 4.414, 1.889], [6.505, 8.73, 5.825], [10.648, 3.488, 10.402], [7.917, 2.893, 8.185], [10.011, 7.005, 5.698], [10.231, 9.952, 7.699], [7.707, 5.006, 4.079], [3.161, 0.899, 6.198], [10.679, 8.364, 3.52], [7.437, 0.349, 6.934], [8.787, 5.026, 6.925], [7.902, 1.983, 0.487]], "Si": [[7.789, 3.756, 6.854], [1.106, 1.556, 2.053], [9.221, 8.573, 2.832], [0.443, 7.12, 4.451], [10.382, 1.389, 4.543], [3.602, 8.808, 8.794], [6.618, 2.297, 1.439], [6.613, 8.301, 4.245], [10.114, 5.901, 6.939], [3.48, 2.188, 5.194], [3.275, 7.82, 4.822], [10.102, 10.301, 9.297], [7.083, 7.079, 9.612], [4.948, 3.683, 7.252], [6.221, 5.398, 3.602]], "Y": [[7.357, 10.108, 0.555], [1.537, 0.291, 7.551], [8.652, 9.043, 6.497], [10.173, 7.291, 10.394], [4.393, 4.617, 10.035], [4.382, 10.664, 3.002], [2.801, 4.806, 3.176], [4.768, 7.532, 1.516], [2.249, 6.485, 7.557], [5.131, 10.422, 6.443], [4.511, 1.401, 10.273], [5.778, 6.8, 7.01]]}}, "run_times": ["melt and quench on the learned potential PET-MAD-S 1.6 (with VASP's single points, to correct its pressure), 6 runs (100 to 103 atoms): 7,217 to 8,340 s each on 4 vCPUs (AMD EPYC).", "r²SCAN+rVV10 relaxation in VASP, 6 runs (100 to 103 atoms): 259 to 650 s each on 16 vCPUs (AMD EPYC, Intel Xeon).", "r²SCAN response to a field in VASP, 4 runs (100 to 103 atoms): 916 to 1,580 s each on 16 vCPUs (AMD EPYC, Intel Xeon).", "r²SCAN+rVV10 force constants in VASP, 4 runs (100 to 103 atoms): 568 to 1,037 s each on 16 vCPUs (AMD EPYC).", "r²SCAN+rVV10 elastic constants in VASP, 6 runs (100 to 103 atoms): 565 to 1,506 s each on 16 vCPUs (AMD EPYC, Intel Xeon).", "HSE06 levels in VASP, 4 runs (100 to 103 atoms): 192 to 232 s each on 16 vCPUs (AMD EPYC, Intel Xeon).", "r²SCAN optical spectrum in VASP, 4 runs (100 to 103 atoms): 466 to 708 s each on 16 vCPUs (AMD EPYC, Intel Xeon)."]}